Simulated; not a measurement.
{"formula": "Li2MgHfS4", "space_group": "I-4m2", "property": "electric field gradients and quadrupole couplings", "method": {"name": "r²SCAN", "program": "dft", "known_error": "In our tests on 74 crystals, 83 quadrupole couplings of various elements lay typically 10% from the measured ones, and within 25% four times in five, though small ones can be far off."}, "notes": ["The gradients are for atoms at rest. Vzz is the tensor's principal value of largest size. A coupling is the size of eQVzz/h, for the isotope's tabulated quadrupole moment Q (Stone, IAEA, INDC(NDS)-0833, 2021). A site's number counts its element's sites in the structure's order.", "Spin–orbit coupling is left out, which can move the gradients at and beside Hf. In our tests it moved some heavy elements' by next to nothing, and Bi's in Bi₂Se₃ by over half.", "The remaining notes are on the crystal's structure and ground state.", "The gap in r²SCAN is typically 20 to 30% too narrow, by our tests."], "structure": {"cell": {"a": 5.141, "c": 10.625}, "sites": [["Li", "2a", 0, 0, 0], ["Li", "2c", 0, 0.5, 0.25], ["Mg", "2b", 0, 0, 0.5], ["Hf", "2d", 0, 0.5, 0.75], ["S", "4e", 0, 0, 0.2557], ["S", "4f", 0, 0.5, 0.5145]], "relaxed_in": "r²SCAN", "starting_structure": "a calculated one, made by putting other elements into a structure from the Materials Project or the Crystallography Open Database and relaxing it with the learned potential PET-OMat"}, "values": {"sites": {"Li1": {"Vzz_1e21_V_per_m2": 0.095, "asymmetry": 0.0, "isotope": "7Li", "quadrupole_coupling_size_MHz": 0.091, "highest_NQR_line_MHz": 0.046}, "Li2": {"Vzz_1e21_V_per_m2": 0.061, "asymmetry": 0.0, "isotope": "7Li", "quadrupole_coupling_size_MHz": 0.059, "highest_NQR_line_MHz": 0.029}, "Mg": {"Vzz_1e21_V_per_m2": 0.19, "asymmetry": 0.0, "Vzz_axis": "along c (towards a neighbouring S)", "isotope": "25Mg", "quadrupole_coupling_size_MHz": 0.912, "highest_NQR_line_MHz": 0.274}, "Hf": {"Vzz_1e21_V_per_m2": -25.6, "asymmetry": 0.0, "isotope": "177Hf", "quadrupole_coupling_size_MHz": 2088, "highest_NQR_line_MHz": 447}, "S1": {"Vzz_1e21_V_per_m2": 3.85, "asymmetry": 0.15, "isotope": "33S", "quadrupole_coupling_size_MHz": 6.45, "highest_NQR_line_MHz": 3.24}, "S2": {"Vzz_1e21_V_per_m2": -1.57, "asymmetry": 0.68, "isotope": "33S", "quadrupole_coupling_size_MHz": 2.64, "highest_NQR_line_MHz": 1.42}}}, "ground_state": {"method": "r²SCAN", "program": "dft", "energy_above_hull_meV_per_atom": 51, "magnetic_order": "none"}, "run_times": {"this_property": ["r²SCAN single point with electric field gradients (8 atoms, 256 k-points): 15 s on 4 vCPUs (Intel Xeon)."]}}